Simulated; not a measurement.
{"formula": "PuSeI", "space_group": "Pmmn", "property": "orbital make-up of the electronic states", "method": {"name": "r²SCAN+rVV10, with Löwdin's projections of the states", "program": "our DFT code", "known_error": "In our tests on 61 crystals, our DFT code and VASP agreed within 0.05 eV on a centre and 1 point on a share nine times in ten, but another choice of orbitals often changes a share by 10 to 60% of itself, and typically moves a centre by 0.1 eV, or by 0.3 for an early metal's d and 0.7 for a metal's p."}, "notes": ["Our DFT code projects the states on free atoms' orbitals, made orthogonal by Löwdin's method, and our own script averages over energy, so counts and shares are approximate.", "A shell's centre is the mean energy of the middle 80% of its filled states, over all its element's atoms, and its marks are the means around their 10% and 90% points. Its count includes its share of the bonds, so a formally empty shell has one too.", "Energies are from the valence-band top, and states are counted down to −12 eV, or −17 for Pu 6d, Se 4p and I 5p. A shell may have gaps between its marks, so its centre is a mean and needn't be a level. Weight in a distant band can pull a mark far out, and the centre too.", "In reality the 5f states of Pu are much changed by spin–orbit coupling and by correlation, which are left out, so their figures are only a rough guide.", "The shares of the highest filled and the lowest empty state are means over any states that are degenerate with them. Those within 0.3 eV can differ, since a flatter band nearby can outweigh that state.", "The rest of the states lies in shells that aren't named, such as most elements' outer s, or in no orbital, as between the atoms. Most metals' empty p shells aren't projected on, so their neighbours' counts and shares take in part of that weight.", "The d shell of Pu is wide enough to take in part of the neighbours' states, so its weight in the filled states can be too high.", "These states are calculated without spin–orbit coupling, which would split I 5p and Se 4p.", "The remaining notes are on the crystal's structure and ground state.", "A partly filled 5f shell has several states in r²SCAN, and a calculation can end in one that is up to 0.1 eV per atom above the lowest, with another gap and another ranking of the magnetic orders.", "r²SCAN puts the filled 5f levels of plutonium too high and the empty ones too low, so the real gap may be much wider than r²SCAN's.", "With spin–orbit coupling a gap in r²SCAN+rVV10 is usually too narrow, so it needn't be nearer the real one than the gap without.", "r²SCAN+rVV10 can choose the wrong magnetic order, or give one to a crystal that really has none."], "caution": "The crystal's structure or ground state is in some doubt; see the notes after the results.", "structure": {"origin_choice": 2, "cell": {"a": 4.438, "b": 5.724, "c": 8.76}, "sites": [["Pu", "2a", 0.25, 0.25, 0.1337], ["Se", "2b", 0.25, 0.75, 0.085], ["I", "2b", 0.25, 0.75, 0.6187]], "relaxed_in": "r²SCAN+rVV10", "starting_structure": "a calculated one, made by putting other elements into a structure from the Materials Project or the Crystallography Open Database and relaxing it with the learned potential PET-OMat"}, "values": {"filled_shells": {"Pu 6d": {"electrons_per_atom": 2.0, "centre_eV": null, "lower_mark_eV": null, "upper_mark_eV": -1.8}, "Pu 5f": {"electrons_per_atom": 5.3, "centre_eV": -0.69, "lower_mark_eV": -1.9, "upper_mark_eV": -0.1}, "Se 4p": {"electrons_per_atom": 4.4, "centre_eV": -2.51, "lower_mark_eV": -3.7, "upper_mark_eV": -1.4}, "I 5p": {"electrons_per_atom": 5.2, "centre_eV": -2.32, "lower_mark_eV": -3.3, "upper_mark_eV": -1.4}}, "shares_within_0.3_eV_of_the_valence_band_top_percent": {"Pu 5f": 92, "Se 4p": 4, "I 5p": 2, "Pu 6d": 1, "the rest": 1}, "shares_within_0.3_eV_of_the_conduction_band_bottom_percent": {"Pu 5f": 90, "Pu 6d": 4, "I 5p": 3, "Se 4p": 3, "the rest": 1}, "shares_of_the_highest_filled_state_percent": {"Pu 5f": 76, "Se 4p": 16, "I 5p": 5, "Pu 6d": 3, "the rest": 1}, "shares_of_the_lowest_empty_state_percent": {"Pu 5f": 89, "Pu 6d": 8, "I 5p": 2}}, "ground_state": {"method": "r²SCAN+rVV10", "program": "our DFT code", "energy_above_hull_meV_per_atom": 41, "magnetic_order": "antiferromagnetic"}, "notes_on_the_results": {"notes": ["Part of Pu 6d lies far down, among the s bands, which pull its lower mark down to −12.5 eV, and can pull its centre too, which comes out at −4.21 eV, so neither is given as a value.", "The remaining notes are on the crystal's structure and ground state.", "The ground state's moments on plutonium are the spins alone, without the orbital moments that spin–orbit coupling brings. The real moments on plutonium, and their order, may be quite different, or they may vanish.", "In its magnetic order, a distortion shifts atoms by up to 0.01 Å, which is averaged out in the structure that is given.", "The ground state's band edges weren't searched for again with spin–orbit coupling, so its gap with that may be too wide."]}, "run_times": {"this_property": ["Our DFT code, r²SCAN+rVV10 single point with density of states (24 atoms, 45 k-points, 250-point k-mesh for the density of states, spin-polarised): 34 min on 16 vCPUs (Intel Xeon)."]}}